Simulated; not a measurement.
{"formula": "Sc2Mg3", "space_group": "R-3m", "property": "orbital make-up of the electronic states", "method": {"name": "r²SCAN, with Löwdin's projections of the states", "program": "our DFT code", "known_error": "In our tests on 61 crystals, our DFT code and VASP agreed within 0.05 eV on a centre and 1 point on a share nine times in ten, but another choice of orbitals often changes a share by 10 to 60% of itself, and typically moves a centre by 0.1 eV, or by 0.3 for an early metal's d and 0.7 for a metal's p."}, "notes": ["Our DFT code projects the states on free atoms' orbitals, made orthogonal by Löwdin's method, and our own script averages over energy, so counts and shares are approximate.", "A shell's centre is the mean energy of the middle 80% of its filled states, over all its element's atoms, and its marks are the means around their 10% and 90% points. Its count includes its share of the bonds, so a formally empty shell has one too.", "Energies are from the Fermi level, and states are counted down to −17 eV. A shell may have gaps between its marks, so its centre is a mean and needn't be a level. Weight in a distant band can pull a mark far out, and the centre too.", "Densities of states are of both spins, and are converged to about 5%, except beside narrow peaks and in dips. Those at the Fermi level are averaged over about 0.1 eV, so beside a steep edge they take in its tail.", "The rest of the states lies in shells that aren't named, such as most elements' outer s, or in no orbital, as between the atoms. Most metals' empty p shells aren't projected on, so their neighbours' counts and shares take in part of that weight.", "The d shell of Sc is wide enough to take in part of the neighbours' states, so its weight in the filled states and at the Fermi level can be too high."], "caution": "The crystal's structure or ground state is in some doubt; see the notes after the results.", "structure": {"cell": {"a": 3.239, "c": 39.29}, "sites": [["Sc", "6c", 0, 0, 0.3998], ["Mg", "3a", 0, 0, 0], ["Mg", "6c", 0, 0, 0.1998]], "relaxed_in": "r²SCAN", "starting_structure": "a calculated one from the Alexandria database"}, "values": {"filled_shells": {"Sc 3d": {"electrons_per_atom": 2.0, "centre_eV": -0.9, "lower_mark_eV": -2.4, "upper_mark_eV": -0.2}}, "states_at_the_fermi_level_per_eV_per_atom": 0.66, "mean_states_per_eV_per_atom_in_ranges_from_the_fermi_level": {"−1.5 to 0 eV": 0.73, "−0.3 to 0 eV": 0.74, "0 to 0.3 eV": 0.66, "0 to 1.5 eV": 0.97}, "shares_at_the_fermi_level_percent": {"Sc 3d": 70, "the rest": 30}, "states_at_the_fermi_level_per_eV_per_atom_of_its_element": {"Sc 3d": 1.16}}, "ground_state": {"method": "r²SCAN", "program": "our DFT code", "energy_above_hull_meV_per_atom": 67, "magnetic_order": "ferromagnetic", "kind_of_order_is_decided_in_this_method": false}, "notes_on_the_results": {"notes": ["Within 1.5 eV of the Fermi level the density of states, per eV and atom and averaged over about 0.1 eV, is highest (1.51) at +0.85 eV. It stays above half of that from +0.28 to +1.28 eV. Within 1.5 eV of the Fermi level it is lowest (0.48) at the lower end of that range.", "The remaining notes are on the crystal's structure and ground state.", "Another structure of this formula, one built by analogy with a form of YSc₄Mg₅, in space group P4/mmm, lies 65 meV per atom below the crystal.", "The magnetic order is undecided, since the lowest states are too close to rank with confidence. DFT often gives a metal weak moments that the real one lacks, so this one's may not be real."]}, "run_times": {"this_property": ["Our DFT code, r²SCAN single point with density of states (5 atoms, 13×13×13 k-mesh, 23×23×23 k-mesh for the density of states, spin-polarised): 84 s on 16 vCPUs (Intel Xeon)."]}}